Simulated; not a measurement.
{"formula": "Nb12Ga3Ge", "space_group": "Pmmm", "property": "optical response and colour of a metal", "method": {"name": "r²SCAN", "program": "dft", "known_error": "In our tests on 21 metals, its reflectance near 633 nm missed the measured one by 4 percentage points in the median, but by 19 to 28 in copper, TiN and AuAl₂, and in an earlier test by 38 in VN."}, "notes": ["The spectrum is that of independent particles, without local fields or spin–orbit coupling. The free electrons' damping isn't calculated, but taken as 0.1 eV. The transitions between bands are smeared by 0.1 eV, and their lifetimes, which would smooth peaks and dips, are left out.", "A reflectance is a flat surface's at normal incidence, and the colour is that of its mirror reflection in daylight. They and ε are means over polarisations. The film is free-standing and has that mean ε, and the sunlight is AM1.5G. The sphere is far smaller than the wavelength, and a value for a range is a mean over photon energy. The dip is the lowest clear local minimum from 390 to 750 nm, and its place is only rough.", "The lowest plasmon is taken as the first energy at which ε₁ rises through zero with an ε₂ under 2, or under 5 if that zero is sharp. The strongest peak of energy loss can lie far higher. Over 8 eV ε₁ often grazes zero, so the plasmon can be many eV wide, and another zero could have counted. Its energy hasn't been tested against measurement."], "values": {"unscreened_plasma_energy_of_free_electrons_eV": 3.67, "least_unscreened_plasma_energy_over_polarisations_eV": 3.6, "polarisation_of_plasmon_and_onset": "none, as they are those of the mean ε", "lowest_plasmon_eV": 19.55, "interband_onset_eV": null, "reflectance_percent": {"450 nm": 53, "550 nm": 58, "633 nm": 59, "650 nm": 58}, "permittivity_at_633_nm": {"ε1": 0.91, "ε2": 28}, "dip_in_reflectance": {"wavelength_nm": 470, "reflectance_percent": 52}, "interband_ε2": {"0.5 eV": 109, "0.75 eV": 54, "1 eV": 29, "1.25 eV": 32, "1.5 eV": 31, "2 eV": 28, "3 eV": 23, "5 eV": 9.9}, "colour_CIELAB": {"L*": 81, "a*": 1, "b*": 4, "C*": 4}, "sunlight_absorbed_by_an_opaque_piece_percent": 37, "daylight_through_a_10_nm_film_percent": 18, "width_of_hyperbolic_range_eV": 0.0, "absorption_of_a_small_sphere_in_water_um2_per_um3": {"400 to 700 nm": 11, "700 to 1350 nm": 4.6}, "mean_interband_ε2_from_800_to_2500_nm": 45}, "structure": {"cell": {"a": 5.158, "b": 5.158, "c": 10.313}, "sites": [["Nb", "2i", 0.2505, 0, 0], ["Nb", "2j", 0.2523, 0, 0.5], ["Nb", "2r", 0, 0.5, 0.1237], ["Nb", "2r", 0, 0.5, 0.3753], ["Nb", "4v", 0.5, 0.2509, 0.2511], ["Ga", "1f", 0.5, 0.5, 0], ["Ga", "2q", 0, 0, 0.2505], ["Ge", "1h", 0.5, 0.5, 0.5]], "relaxed_in": "r²SCAN", "starting_structure": "a calculated one from the Materials Project"}, "ground_state": {"method": "r²SCAN", "program": "dft", "energy_above_hull_meV_per_atom": 50, "magnetic_order": "none"}, "notes_on_the_results": {"notes": ["The free electrons' plasma energy is 3.67 eV (3.7 along a, 3.6 along b and 3.7 along c). The mean ε₁ first rises through zero at 1.77 eV, but with an ε₂ of 26 that is too damped to count as a plasmon. The lowest zero that is sharp, or has little loss, is the plasmon at 19.55 eV.", "The mean ε₂ of the transitions between bands is already over 1 at 0.3 eV, the lowest energy that is looked at, so no onset is given. A clear window, in which it stays under 1 just above the plasmon, is looked for only where the plasmon lies under 5 eV.", "The absorption of a small sphere of it in water has no strong, clear peak between 0.5 and 5 eV, but rises to 54 μm² per μm³ by 5 eV. The sphere's plasmon needs ε₁ near −3.5 and a small ε₂.", "From 2.92 eV to 3.00 eV, ε₁ is negative for one polarisation and positive for another. But to count as hyperbolic it has to be larger in size than ε₂ in both, and no such range is 0.05 eV wide. Within that stretch it comes nearest at 2.95 eV, where ε is 0.32 + 23i along a, −0.67 + 23i along b and 0.71 + 23i along c."]}, "run_times": {"this_property": ["r²SCAN single point with independent-particle optics (16 atoms, 216 k-points, 249 bands, k·p interpolation between the k-points): 11 min on 4 vCPUs (Intel Xeon)."]}}